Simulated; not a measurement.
{"material": "ZrB₂ on ZnTe(001)", "family": "semiconductors under one contact", "design": {"semiconductor": "ZnTe", "face": "(001)", "contact": "ZrB2"}, "name": "ZrB₂ on ZnTe(001)", "semiconductor": "ZnTe", "semiconductor_face": "(001)", "contact": "ZrB2", "contact_structure": "AlB₂ type", "contact_space_group": "P6/mmm", "spin": "none, so any magnetic order is left out", "terminating_element": null, "segregated_element": null, "method": "Periodic cells of alternating semiconductor and contact, each with two interfaces and its own orientation of the contact, which takes the strain. The learned potential PET-MAD chose each cell's endings and arrangement. Our DFT code then relaxed all but the semiconductor's middle in r²SCAN (PAW, 480 eV). A barrier joins r²SCAN's Fermi level to the bulk's HSE06 band edges through the electrostatic potential in that middle, with spin–orbit coupling in the valence edge. It and the interface energy are means of the cell's two interfaces. The interface energy is against the bulk semiconductor and the strained contact, whose strain energy is the learned potential's, at the chemical potentials given, which are in the middle of any range that is left free, and against the pure element for any added atoms. That with no reservoir has each cell at the potentials that favour it least, of those that the two crystals allow. A relaxation has settled once its forces are under 0.12 eV/Å and the next step promises under 0.03 eV, or once they are under 0.35 eV/Å and two steps have gained under 0.03 eV.", "check_against_measurements": {"summary": "The calculated electron barriers were compared with 84 published values, for cleanly laid metals and a few silicides on 16 semiconductors, and their difference between two semiconductors under one contact was 0.42 eV off (root mean square), or 0.38 eV without two partly finished cases. Diamond, SiC, GaN and ZnO were then set aside, as their barriers had been 0.6 to 1.2 eV off in separate checks of changing the contact, and on the other eleven it was 0.30 eV off, against 0.58 eV for predicting none, with barriers that were 0.16 eV too low on average, and nearly 0.4 eV on ZnS, ZnTe and CdTe. The difference between two contacts on one III–V crystal was worse than predicting none, and so was that between two nitrides or other such compounds on Si or Ge. On Ge, counting a later comparison, six of the seven contacts that were calculated under 0.35 eV measure 0.49 to 0.60. The ordered alloys, InAs, GaSb, AlSb, AlP, BP, BAs, BeTe, CdSe, the polar faces of CdS, compound contacts on any of these but Si and Ge, hole barriers, interface energies and the effect of changing the face are unchecked.", "properties": {"electron barrier": {"bar": "missed, with an error in a change of 0.42 eV, against a bar of 0.40 and 1.50 for predicting no change, once two partly finished cases are counted", "least_change_taken_as_resolved": "0.45 eV"}}, "failed": {"a barrier's change between two contacts on one III–V crystal": "an error in a change of 0.22 eV, against a bar of 0.40 and 0.17 for predicting no change", "a barrier's change between two nitrides or other such compounds on Si or Ge": "an error in a change of 0.36 eV, against a bar of 0.40 and 0.26 for predicting no change"}}, "notes": ["with one cell, the barrier is that of the arrangement found, and another search could give a different one", "every interface is clean and at 0 K; the search lets the outer 3 to 4 Å of each crystal mix, which for a reactive metal can take up most or all of the contact, as that may be only 11 Å thick", "the search is short and can miss the lowest arrangement, and the barriers have no image lowering or band bending", "the k-mesh is shifted to leave out the zone's centre, so states at a band's very edge aren't sampled; a negative barrier means that the Fermi level lies in the band, and its size is rough", "VASP supplied the band edges' small steps from the k-mesh to the true extrema, and the spin–orbit shift"], "caution": "Some of these results are doubtful; see the notes after them.", "electron_barrier_eV": 0.87, "hole_barrier_eV": 1.09, "hse06_band_gap_eV": 1.96, "interface_energy_J_per_m2": 1.58, "interface_energy_with_no_reservoir_J_per_m2": 3.05, "values_are": "means over the cells", "cells_without_a_result": 0, "barrier_standard_error_eV": 0.25, "barrier_standard_error_is": "from the difference between a cell's two interfaces", "chemical_potentials_against_the_elements_eV": {"Zn": -0.57, "Te": -0.57, "Zr": -1.6, "B": -0.8}, "cells": [{"contact_face": "(10-10)", "contact_strains_percent": [1.6, -1.9], "area_angstrom2": 112.2, "formula": "B100Te56Zn48Zr60", "electron_barrier_eV": 0.87, "hole_barrier_eV": 1.09, "interface_energy_J_per_m2": 1.58, "rough_electron_barriers_at_the_semiconductors_upper_and_lower_faces_from_the_field_in_its_middle_eV": [0.62, 1.12], "k_mesh": [4, 2, 1], "largest_force_eV_per_angstrom": 0.049, "relaxation_settled": true, "thickest_mixed_layer_angstrom": 0.0, "contact_atoms": 160, "contact_atoms_over_3.6_angstrom_from_the_semiconductors": 133, "structure_from_the_learned_potential": {"lattice_angstrom": [[4.324, 8.647, 0.0], [-8.647, 8.647, 0.0], [-2.829, 6.789, 43.298]], "species": ["Zr", "Zr", "Zr", "Zr", "Zr", "Zr", "Zr", "Zr", "Zr", "Zr", "B", "B", "B", "B", "B", "B", "B", "B", "B", "B", "B", "B", "B", "B", "B", "B", "B", "B", "B", "B", "Zr", "Zr", "Zr", "Zr", "Zr", "Zr", "Zr", "Zr", "Zr", "Zr", "Te", "Te", "Te", "Te", "Te", "Te", "Te", "Te", "Zn", "Zn", "Zn", "Zn", "Zn", "Zn", "Te", "Te", "Te", "Te", "Te", "Te", "Zn", "Zn", "Zn", "Zn", "Zn", "Zn", "Te", "Te", "Te", "Te", "Te", "Te", "Zn", "Zn", "Zn", "Zn", "Zn", "Zn", "Te", "Te", "Te", "Te", "Te", "Te", "Zn", "Zn", "Zn", "Zn", "Zn", "Zn", "Te", "Te", "Te", "Te", "Te", "Te", "Zn", "Zn", "Zn", "Zn", "Zn", "Zn", "Te", "Te", "Te", "Te", "Te", "Te", "Zn", "Zn", "Zn", "Zn", "Zn", "Zn", "Te", "Te", "Te", "Te", "Te", "Te", "Zn", "Zn", "Zn", "Zn", "Zn", "Zn", "Te", "Te", "Te", "Te", "Te", "Te", "Zn", "Zn", "Zn", "Zn", "Zn", "Zn", "Te", "Te", "Te", "Te", "Te", "Te", "Zr", "Zr", "Zr", "Zr", "Zr", "Zr", "Zr", "Zr", "Zr", "Zr", "B", "B", "B", "B", "B", "B", "B", "B", "B", "B", "B", "B", "B", "B", "B", "B", "B", "B", "B", "B", "Zr", "Zr", "Zr", "Zr", "Zr", "Zr", "Zr", "Zr", "Zr", "Zr", "B", "B", "B", "B", "B", "B", "B", "B", "B", "B", "B", "B", "B", "B", "B", "B", "B", "B", "B", "B", "Zr", "Zr", "Zr", "Zr", "Zr", "Zr", "Zr", "Zr", "Zr", "Zr", "B", "B", "B", "B", "B", "B", "B", "B", "B", "B", "B", "B", "B", "B", "B", "B", "B", "B", "B", "B", "Zr", "Zr", "Zr", "Zr", "Zr", "Zr", "Zr", "Zr", "Zr", "Zr", "B", "B", "B", "B", "B", "B", "B", "B", "B", "B", "B", "B", "B", "B", "B", "B", "B", "B", "B", "B"], "cartesian_positions_angstrom": [[0.445, 2.724, -18.395], [-3.44, 5.344, -18.397], [-0.425, 6.185, -18.394], [-4.301, 8.794, -18.394], [-7.321, 7.916, -18.388], [-5.18, 12.246, -18.39], [-2.148, 13.125, -18.387], [-1.289, 9.665, -18.386], [2.609, 7.041, -18.376], [1.738, 10.52, -18.376], [-6.255, 10.08, -17.468], [-1.504, 4.033, -17.466], [1.524, 4.874, -17.459], [-0.218, 11.843, -17.462], [-4.086, 14.394, -17.458], [-5.371, 6.637, -17.453], [-3.23, 10.971, -17.456], [-2.358, 7.495, -17.45], [3.703, 9.205, -17.441], [0.65, 8.349, -17.438], [-3.022, 3.632, -16.687], [-4.744, 10.524, -16.678], [-3.858, 7.077, -16.622], [2.174, 8.772, -16.605], [-7.748, 9.63, -16.596], [-0.002, 4.442, -16.596], [-2.548, 14.845, -16.586], [-0.858, 7.915, -16.585], [-5.616, 13.954, -16.584], [-1.74, 11.428, -16.58], [1.038, 6.559, -15.668], [-4.454, 16.063, -15.659], [0.179, 10.156, -15.648], [-1.047, 2.304, -15.647], [-6.724, 11.761, -15.618], [-0.608, 13.607, -15.605], [-3.701, 12.723, -15.595], [-2.804, 9.27, -15.594], [-5.756, 8.384, -15.586], [-1.917, 5.736, -15.589], [2.156, 8.692, -14.132], [-3.038, 3.531, -13.798], [-4.731, 10.685, -13.673], [-4.541, 6.806, -13.215], [-1.207, 9.506, -13.174], [-4.183, 14.609, -13.081], [0.378, 2.236, -13.009], [-0.106, 5.958, -13.018], [2.226, 6.348, -11.62], [-2.246, 6.726, -11.634], [-6.498, 6.506, -11.484], [-1.821, 2.447, -11.512], [-6.218, 10.806, -11.384], [-2.106, 10.814, -11.203], [2.138, 8.701, -10.209], [-6.486, 8.636, -9.93], [-2.16, 4.495, -9.943], [-2.115, 13.016, -9.903], [-6.42, 12.969, -9.905], [-2.266, 8.609, -9.777], [4.228, 8.689, -8.503], [0.063, 8.638, -8.478], [0.006, 4.352, -8.414], [-4.294, 13.005, -8.353], [-4.26, 4.287, -8.374], [-4.419, 8.607, -8.283], [-0.015, 2.168, -6.92], [0.023, 6.512, -6.899], [0.013, 10.769, -6.9], [-4.338, 6.435, -6.841], [-4.328, 10.821, -6.869], [-4.326, 15.196, -6.909], [-6.486, 6.486, -5.35], [-6.486, 10.809, -5.35], [2.162, 6.486, -5.35], [-2.162, 2.162, -5.35], [-2.162, 6.486, -5.35], [-2.162, 10.809, -5.35], [-6.486, 8.647, -3.822], [-6.486, 12.971, -3.822], [2.162, 8.647, -3.822], [-2.162, 4.324, -3.822], [-2.162, 8.647, -3.822], [-2.162, 12.971, -3.822], [-4.324, 4.324, -2.293], [-4.324, 8.647, -2.293], [-4.324, 12.971, -2.293], [4.324, 8.647, -2.293], [0.0, 4.324, -2.293], [0.0, 8.647, -2.293], [-4.324, 6.486, -0.764], [-4.324, 10.809, -0.764], [-4.324, 15.133, -0.764], [0.0, 2.162, -0.764], [0.0, 6.486, -0.764], [0.0, 10.809, -0.764], [-2.162, 2.162, 0.764], [-2.162, 6.486, 0.764], [-2.162, 10.809, 0.764], [-6.486, 6.486, 0.764], [-6.486, 10.809, 0.764], [2.162, 6.486, 0.764], [-2.162, 4.324, 2.293], [-2.162, 8.647, 2.293], [-2.162, 12.971, 2.293], [-6.486, 8.647, 2.293], [-6.486, 12.971, 2.293], [2.162, 8.647, 2.293], [4.324, 8.647, 3.822], [0.0, 4.324, 3.822], [0.0, 8.647, 3.822], [0.0, 12.971, 3.822], [-4.324, 8.647, 3.822], [-4.324, 12.971, 3.822], [0.0, 2.162, 5.35], [0.0, 6.486, 5.35], [0.0, 10.809, 5.35], [-4.324, 6.486, 5.35], [-4.324, 10.809, 5.35], [-4.324, 15.133, 5.35], [-6.485, 6.485, 6.859], [-6.485, 10.776, 6.853], [2.172, 6.518, 6.863], [2.162, 10.808, 6.872], [-2.172, 6.448, 6.864], [-2.161, 10.84, 6.854], [-2.149, 8.654, 8.339], [2.142, 4.311, 8.34], [2.224, 8.66, 8.434], [-2.233, 4.304, 8.439], [-6.441, 8.624, 8.434], [-2.209, 12.993, 8.436], [0.007, 8.618, 9.845], [-0.016, 4.337, 9.847], [-4.402, 12.897, 9.878], [-4.253, 8.726, 9.882], [-8.576, 8.583, 9.977], [-0.079, 13.032, 9.988], [-0.372, 10.73, 11.367], [0.354, 2.225, 11.369], [0.007, 6.478, 11.382], [-4.018, 6.592, 11.506], [-4.606, 15.034, 11.504], [-4.325, 10.815, 11.723], [-1.562, 6.108, 13.855], [1.556, 6.886, 13.858], [-2.37, 9.632, 13.865], [-6.283, 12.008, 13.866], [-3.304, 12.993, 13.886], [-5.353, 8.648, 13.886], [-4.077, 16.423, 13.954], [-4.577, 5.217, 13.956], [-0.659, 2.589, 13.978], [0.655, 10.406, 13.977], [-0.434, 8.234, 14.836], [0.427, 4.755, 14.839], [2.606, 9.076, 14.842], [-2.613, 3.915, 14.843], [-6.49, 6.494, 14.861], [-1.326, 11.709, 14.883], [-7.33, 9.928, 14.884], [-3.46, 7.39, 14.895], [-5.197, 14.247, 14.894], [-4.329, 10.819, 14.942], [-1.946, 7.811, 15.713], [1.938, 5.175, 15.715], [1.085, 8.632, 15.714], [-1.091, 4.356, 15.716], [-3.682, 14.698, 15.741], [-4.974, 6.936, 15.741], [-0.207, 0.862, 15.744], [0.2, 12.126, 15.744], [-2.818, 11.261, 15.751], [-5.838, 10.374, 15.752], [-0.004, 6.495, 16.639], [-3.03, 5.64, 16.658], [3.023, 7.351, 16.658], [-0.87, 9.954, 16.66], [0.863, 3.035, 16.662], [-6.914, 8.216, 16.67], [-1.742, 13.421, 16.67], [-3.89, 9.092, 16.672], [-2.165, 2.171, 16.668], [-4.766, 12.545, 16.673], [-5.844, 10.381, 17.614], [-4.976, 6.93, 17.61], [0.21, 12.123, 17.605], [-1.087, 4.341, 17.595], [-0.218, 0.866, 17.605], [-3.68, 14.707, 17.61], [-2.811, 11.255, 17.613], [-1.943, 7.796, 17.596], [1.079, 8.649, 17.595], [1.935, 5.194, 17.597], [-7.355, 9.951, 18.508], [-6.49, 6.495, 18.51], [-1.302, 11.687, 18.507], [-2.6, 3.907, 18.5], [2.591, 9.085, 18.5], [-5.195, 14.277, 18.502], [-4.328, 10.818, 18.509], [-3.462, 7.362, 18.502], [-0.435, 8.222, 18.497], [0.425, 4.769, 18.497], [-4.113, 16.437, 19.419], [-3.246, 12.983, 19.422], [-2.378, 9.522, 19.416], [0.647, 10.387, 19.41], [1.509, 6.927, 19.412], [-6.276, 12.117, 19.416], [-5.408, 8.656, 19.423], [-4.542, 5.202, 19.42], [-1.517, 6.066, 19.411], [-0.654, 2.606, 19.409], [-7.356, 9.954, 20.334], [-6.49, 6.496, 20.339], [-1.299, 11.685, 20.334], [-2.598, 3.904, 20.33], [2.59, 9.09, 20.33], [-5.194, 14.28, 20.333], [-4.328, 10.819, 20.335], [-3.462, 7.36, 20.335], [-0.435, 8.224, 20.33], [0.427, 4.769, 20.329], [-0.221, 0.877, 21.238], [-3.678, 14.713, 21.245], [-2.814, 11.251, 21.241], [0.211, 12.117, 21.241], [1.077, 8.658, 21.239], [1.942, 5.202, 21.239], [-5.842, 10.387, 21.244], [-4.978, 6.927, 21.248], [-1.952, 7.791, 21.241], [-1.086, 4.336, 21.238], [3.026, 7.366, 22.156], [-4.758, 12.552, 22.154], [-3.897, 9.087, 22.16], [-0.87, 9.952, 22.152], [-0.003, 6.498, 22.152], [0.861, 3.042, 22.15], [-6.921, 8.228, 22.162], [-1.733, 13.414, 22.159], [-3.032, 5.63, 22.158], [-2.165, 2.175, 22.15], [-0.222, 0.884, 23.067], [-3.678, 14.714, 23.076], [-2.815, 11.249, 23.068], [0.212, 12.115, 23.071], [1.078, 8.661, 23.069], [1.944, 5.205, 23.069], [-5.843, 10.389, 23.073], [-4.977, 6.925, 23.082], [-1.95, 7.788, 23.071], [-1.083, 4.336, 23.068], [2.593, 9.102, 23.966], [-5.187, 14.286, 23.97], [-4.327, 10.821, 23.964], [-1.305, 11.677, 23.971], [-0.439, 8.221, 23.962], [0.432, 4.773, 23.966], [-7.362, 9.965, 23.966], [-6.49, 6.495, 23.985], [-3.466, 7.35, 23.982], [-2.597, 3.899, 23.969]]}, "structure_relaxed_in_r2scan": {"lattice_angstrom": [[4.324, 8.647, 0.0], [-8.647, 8.647, 0.0], [-2.808, 6.782, 43.344]], "species": ["Zr", "Zr", "Zr", "Zr", "Zr", "Zr", "Zr", "Zr", "Zr", "Zr", "B", "B", "B", "B", "B", "B", "B", "B", "B", "B", "B", "B", "B", "B", "B", "B", "B", "B", "B", "B", "Zr", "Zr", "Zr", "Zr", "Zr", "Zr", "Zr", "Zr", "Zr", "Zr", "Te", "Te", "Te", "Te", "Te", "Te", "Te", "Te", "Zn", "Zn", "Zn", "Zn", "Zn", "Zn", "Te", "Te", "Te", "Te", "Te", "Te", "Zn", "Zn", "Zn", "Zn", "Zn", "Zn", "Te", "Te", "Te", "Te", "Te", "Te", "Zn", "Zn", "Zn", "Zn", "Zn", "Zn", "Te", "Te", "Te", "Te", "Te", "Te", "Zn", "Zn", "Zn", "Zn", "Zn", "Zn", "Te", "Te", "Te", "Te", "Te", "Te", "Zn", "Zn", "Zn", "Zn", "Zn", "Zn", "Te", "Te", "Te", "Te", "Te", "Te", "Zn", "Zn", "Zn", "Zn", "Zn", "Zn", "Te", "Te", "Te", "Te", "Te", "Te", "Zn", "Zn", "Zn", "Zn", "Zn", "Zn", "Te", "Te", "Te", "Te", "Te", "Te", "Zn", "Zn", "Zn", "Zn", "Zn", "Zn", "Te", "Te", "Te", "Te", "Te", "Te", "Zr", "Zr", "Zr", "Zr", "Zr", "Zr", "Zr", "Zr", "Zr", "Zr", "B", "B", "B", "B", "B", "B", "B", "B", "B", "B", "B", "B", "B", "B", "B", "B", "B", "B", "B", "B", "Zr", "Zr", "Zr", "Zr", "Zr", "Zr", "Zr", "Zr", "Zr", "Zr", "B", "B", "B", "B", "B", "B", "B", "B", "B", "B", "B", "B", "B", "B", "B", "B", "B", "B", "B", "B", "Zr", "Zr", "Zr", "Zr", "Zr", "Zr", "Zr", "Zr", "Zr", "Zr", "B", "B", "B", "B", "B", "B", "B", "B", "B", "B", "B", "B", "B", "B", "B", "B", "B", "B", "B", "B", "Zr", "Zr", "Zr", "Zr", "Zr", "Zr", "Zr", "Zr", "Zr", "Zr", "B", "B", "B", "B", "B", "B", "B", "B", "B", "B", "B", "B", "B", "B", "B", "B", "B", "B", "B", "B"], "cartesian_positions_angstrom": [[0.424, 2.734, -18.413], [-3.462, 5.353, -18.425], [-0.448, 6.187, -18.412], [-4.322, 8.798, -18.414], [-7.342, 7.924, -18.405], [-5.197, 12.247, -18.417], [-2.165, 13.13, -18.406], [-1.311, 9.672, -18.402], [2.592, 7.046, -18.403], [1.717, 10.538, -18.41], [-6.27, 10.088, -17.497], [-1.529, 4.039, -17.504], [1.501, 4.878, -17.49], [-0.234, 11.85, -17.506], [-4.103, 14.401, -17.475], [-5.396, 6.639, -17.466], [-3.253, 10.977, -17.49], [-2.378, 7.503, -17.474], [3.683, 9.223, -17.47], [0.628, 8.36, -17.464], [-3.045, 3.641, -16.709], [-4.762, 10.532, -16.685], [-3.871, 7.081, -16.628], [2.153, 8.786, -16.64], [-7.766, 9.626, -16.607], [-0.021, 4.44, -16.625], [-2.569, 14.843, -16.602], [-0.883, 7.927, -16.596], [-5.643, 13.954, -16.594], [-1.76, 11.445, -16.604], [1.001, 6.559, -15.703], [-4.476, 16.07, -15.672], [0.16, 10.195, -15.653], [-1.068, 2.325, -15.652], [-6.738, 11.754, -15.642], [-0.593, 13.592, -15.621], [-3.732, 12.716, -15.61], [-2.839, 9.296, -15.62], [-5.773, 8.388, -15.585], [-1.932, 5.7, -15.611], [2.103, 8.648, -14.171], [-3.016, 3.547, -13.756], [-4.777, 10.679, -13.686], [-4.574, 6.834, -13.247], [-1.26, 9.727, -13.154], [-4.168, 14.62, -13.079], [0.379, 2.071, -12.991], [-0.076, 5.838, -13.013], [2.24, 6.34, -11.594], [-2.069, 7.372, -12.238], [-6.487, 6.523, -11.471], [-1.759, 2.483, -11.453], [-6.211, 10.825, -11.376], [-2.151, 10.836, -11.036], [2.137, 8.686, -10.186], [-6.493, 8.644, -9.903], [-2.113, 4.522, -9.914], [-2.085, 13.067, -9.837], [-6.419, 12.967, -9.872], [-2.266, 8.54, -9.812], [4.217, 8.676, -8.497], [0.061, 8.602, -8.488], [-0.024, 4.308, -8.397], [-4.29, 12.999, -8.342], [-4.168, 4.241, -8.369], [-4.415, 8.576, -8.292], [-0.007, 2.141, -6.883], [0.027, 6.487, -6.876], [0.008, 10.735, -6.881], [-4.33, 6.415, -6.824], [-4.321, 10.803, -6.86], [-4.328, 15.186, -6.882], [-6.486, 6.486, -5.35], [-6.486, 10.809, -5.35], [2.162, 6.486, -5.35], [-2.162, 2.162, -5.35], [-2.162, 6.486, -5.35], [-2.162, 10.809, -5.35], [-6.486, 8.647, -3.822], [-6.486, 12.971, -3.822], [2.162, 8.647, -3.822], [-2.162, 4.324, -3.822], [-2.162, 8.647, -3.822], [-2.162, 12.971, -3.822], [-4.324, 4.324, -2.293], [-4.324, 8.647, -2.293], [-4.324, 12.971, -2.293], [4.324, 8.647, -2.293], [0.0, 4.324, -2.293], [0.0, 8.647, -2.293], [-4.324, 6.486, -0.764], [-4.324, 10.809, -0.764], [-4.324, 15.133, -0.764], [0.0, 2.162, -0.764], [0.0, 6.486, -0.764], [0.0, 10.809, -0.764], [-2.162, 2.162, 0.764], [-2.162, 6.486, 0.764], [-2.162, 10.809, 0.764], [-6.486, 6.486, 0.764], [-6.486, 10.809, 0.764], [2.162, 6.486, 0.764], [-2.162, 4.324, 2.293], [-2.162, 8.647, 2.293], [-2.162, 12.971, 2.293], [-6.486, 8.647, 2.293], [-6.486, 12.971, 2.293], [2.162, 8.647, 2.293], [4.324, 8.647, 3.822], [0.0, 4.324, 3.822], [0.0, 8.647, 3.822], [0.0, 12.971, 3.822], [-4.324, 8.647, 3.822], [-4.324, 12.971, 3.822], [0.0, 2.162, 5.35], [0.0, 6.486, 5.35], [0.0, 10.809, 5.35], [-4.324, 6.486, 5.35], [-4.324, 10.809, 5.35], [-4.324, 15.133, 5.35], [-6.486, 6.487, 6.863], [-6.484, 10.793, 6.859], [2.175, 6.516, 6.868], [2.162, 10.81, 6.87], [-2.175, 6.458, 6.868], [-2.163, 10.828, 6.859], [-2.144, 8.653, 8.35], [2.142, 4.32, 8.35], [2.224, 8.664, 8.41], [-2.224, 4.308, 8.409], [-6.432, 8.638, 8.414], [-2.215, 12.984, 8.415], [0.03, 8.627, 9.859], [-0.032, 4.345, 9.859], [-4.392, 12.901, 9.893], [-4.256, 8.727, 9.894], [-8.575, 8.606, 9.952], [-0.072, 13.017, 9.953], [-0.33, 10.742, 11.342], [0.323, 2.232, 11.346], [0.0, 6.487, 11.377], [-4.09, 6.541, 11.462], [-4.554, 15.084, 11.464], [-4.326, 10.814, 11.752], [-1.545, 6.107, 13.89], [1.537, 6.885, 13.891], [-2.363, 9.645, 13.894], [-6.29, 11.996, 13.894], [-3.298, 12.999, 13.902], [-5.356, 8.646, 13.904], [-4.093, 16.415, 13.964], [-4.562, 5.226, 13.966], [-0.658, 2.584, 13.987], [0.649, 10.41, 13.987], [-0.434, 8.244, 14.843], [0.426, 4.752, 14.844], [2.595, 9.078, 14.852], [-2.602, 3.916, 14.852], [-6.489, 6.497, 14.872], [-1.319, 11.724, 14.875], [-7.336, 9.918, 14.876], [-3.452, 7.406, 14.879], [-5.202, 14.236, 14.879], [-4.328, 10.82, 14.937], [-1.946, 7.816, 15.73], [1.938, 5.178, 15.729], [1.083, 8.639, 15.731], [-1.09, 4.354, 15.733], [-3.68, 14.703, 15.75], [-4.974, 6.938, 15.75], [-0.213, 0.868, 15.757], [0.205, 12.125, 15.758], [-2.819, 11.264, 15.761], [-5.835, 10.377, 15.762], [-0.003, 6.498, 16.65], [-3.032, 5.649, 16.67], [3.024, 7.345, 16.668], [-0.87, 9.96, 16.673], [0.862, 3.034, 16.672], [-6.916, 8.22, 16.68], [-1.739, 13.421, 16.68], [-3.89, 9.097, 16.678], [-2.165, 2.173, 16.684], [-4.765, 12.544, 16.677], [-5.844, 10.384, 17.618], [-4.973, 6.932, 17.613], [0.213, 12.126, 17.61], [-1.086, 4.34, 17.602], [-0.22, 0.868, 17.609], [-3.681, 14.71, 17.612], [-2.81, 11.257, 17.618], [-1.941, 7.795, 17.604], [1.078, 8.656, 17.601], [1.934, 5.198, 17.604], [-7.355, 9.953, 18.516], [-6.489, 6.498, 18.518], [-1.3, 11.689, 18.517], [-2.6, 3.912, 18.51], [2.593, 9.083, 18.509], [-5.194, 14.274, 18.511], [-4.328, 10.821, 18.517], [-3.461, 7.368, 18.512], [-0.434, 8.224, 18.506], [0.426, 4.77, 18.506], [-4.112, 16.438, 19.429], [-3.246, 12.983, 19.432], [-2.378, 9.525, 19.429], [0.648, 10.388, 19.422], [1.509, 6.928, 19.422], [-6.277, 12.116, 19.428], [-5.409, 8.657, 19.433], [-4.541, 5.204, 19.433], [-1.517, 6.068, 19.424], [-0.655, 2.607, 19.422], [-7.356, 9.955, 20.349], [-6.489, 6.497, 20.354], [-1.299, 11.686, 20.351], [-2.597, 3.905, 20.348], [2.59, 9.088, 20.346], [-5.193, 14.28, 20.349], [-4.327, 10.82, 20.351], [-3.46, 7.361, 20.352], [-0.435, 8.225, 20.348], [0.427, 4.77, 20.346], [-0.22, 0.876, 21.252], [-3.677, 14.714, 21.259], [-2.814, 11.253, 21.255], [0.213, 12.119, 21.255], [1.078, 8.659, 21.251], [1.942, 5.203, 21.253], [-5.842, 10.388, 21.254], [-4.976, 6.928, 21.261], [-1.95, 7.792, 21.256], [-1.085, 4.338, 21.253], [3.026, 7.365, 22.173], [-4.758, 12.555, 22.174], [-3.897, 9.09, 22.178], [-0.868, 9.952, 22.173], [-0.004, 6.498, 22.172], [0.858, 3.043, 22.169], [-6.923, 8.229, 22.179], [-1.732, 13.414, 22.183], [-3.032, 5.629, 22.182], [-2.166, 2.175, 22.171], [-0.221, 0.882, 23.086], [-3.678, 14.713, 23.1], [-2.814, 11.248, 23.087], [0.213, 12.112, 23.092], [1.079, 8.657, 23.088], [1.944, 5.206, 23.091], [-5.844, 10.393, 23.088], [-4.977, 6.929, 23.102], [-1.948, 7.789, 23.096], [-1.083, 4.337, 23.094], [2.595, 9.101, 23.991], [-5.187, 14.288, 23.996], [-4.325, 10.819, 23.984], [-1.304, 11.678, 23.994], [-0.436, 8.223, 23.988], [0.432, 4.77, 23.996], [-7.362, 9.961, 23.988], [-6.489, 6.499, 24.013], [-3.468, 7.354, 24.009], [-2.598, 3.898, 24.001]]}}], "notes_on_the_results": {"notes": ["in cell 1 the two interfaces together are rich in the semiconductor's anions, as the search could choose among a face's endings and add atoms; a real contact with fewer to draw on could have another barrier", "the search could add or remove atoms at the chemical potentials given, as if from a reservoir, and the interface energy includes what that gained; had the two crystals been their only source, with pure elements left over, the same cells would give 3.05 J/m², or less if those elements reacted in turn", "the calculated gap is 0.2 to 0.4 eV narrower than the measured one"]}, "run_times": ["structure search with the learned potential PET-MAD, 3 runs (118 to 264 atoms): 723 to 1,751 s each on 16 vCPUs (AMD EPYC).", "r²SCAN relaxation in our DFT code (264 atoms): 490 s on 60 vCPUs (Intel Xeon).", "r²SCAN single point in our DFT code (264 atoms): 1,249 s on 60 vCPUs (Intel Xeon)."]}